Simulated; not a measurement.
{"material": "amorphous SiO₂/largely crystalline HfO₂ with an oxide layer of Ti, at 3.6×10¹⁴ cations/cm²", "family": "thinner and thicker dipole layers between amorphous silica and largely crystalline hafnia", "design": {"dopant": "Ti", "codopant": null, "share": 50, "cations": 4}, "added_cations_1e14_per_cm2": {"Ti": 3.63}, "method": "Learned potentials made this structure. NEP89 quenched the two films, and PET-MAD relaxed them, and then, with every mass set to 25 u, melted the middle of the stack at 5000 K, held it at 3200 K for 4.5 ps, cooled it to 1400 K in 9 ps and then to 100 K, and relaxed it. r²SCAN at 500 eV (PAW, Γ point, dipole correction) then relaxed it for up to 12 steps, towards 0.12 eV/Å. Atoms tagged 0 stayed where the potentials put them, and those tagged 2 moved as one body. The undoped stacks' and crystalline oxides' values were calculated beforehand in the DFT code, with the same PAW files. A threshold shift is the vacuum step of a blank, which is the same stack with a layer of HfO₂, less this stack's. The blank's layer has as many cations as this one. What HSE06 adds to the blank is taken from a blank with eight. No cell was tested for whether bonds still join the silica to the hafnia.", "check_against_measurements": "At this dose the method failed its check. With La, Al and Y, mean shifts from the blank were 0.165 V off, where predicting no shift gives 0.166, though the three came out in the measured order. From the stack with no layer, which wasn't the check's zero, they were 0.05 V off. The measured values were interpolated or scaled from other doses, and the other elements and quantities are unchecked at this one. Measured with Ti alone, in other stacks: about +0.25 V for 1 nm of its oxide (Maeng et al., Applied Physics Letters 96, 082905, 2010).", "limits": "There is no silicon channel, gate metal or fixed charge, and the layer was put at the interface by hand. The potentials have no explicit long-range electrostatics. PET-MAD's energies favour large dipoles more than r²SCAN's do, so it probably exaggerates differences between layers. The slab's free faces can set its gap. The melt's height is fixed by an assumed volume for each oxide, which the added thickness mostly repeats.", "note": "This is one small glass. Its step scatters from glass to glass by 0.6 to 1.2 V, depending on the layer, so only the mean of many is a prediction. A state's shares are as the DFT code divides it among the atoms, and another division would give other shares.", "zero_of_the_shifts": "The blank only adds HfO₂ to HfO₂, which should shift nothing, yet its vacuum step lies 0.21 ± 0.05 V from that of the stack with no layer, for an unknown cause. So the zero of these shifts is unsure by about that much, and those from the blank were mostly more negative than the measured ones. This layer's mean shift is negative from the blank and positive from the stack with no layer, so the calculation doesn't show which way it moves a threshold.", "threshold_shift_of_all_cells_V": {"mean": -0.083, "standard_error": 0.065, "cells": 126, "mean_from_the_stack_with_no_layer": 0.122}, "left_out_of_the_mean_because": "the gap was under 0.2 eV", "r2SCAN": {"vacuum_step_hafnia_less_silica_eV": -3.793, "slab_gap_eV": 0.043, "highest_filled_state_shares": {"O": 0.94, "Si": 0.05, "Hf": 0.0, "Ti": 0.0}, "lowest_empty_state_shares": {"O": 0.19, "Si": 0.0, "Hf": 0.04, "Ti": 0.76}, "threshold_shift_V": 2.133, "largest_force_left_eV_per_angstrom": 0.116, "dopants": {"Ti": {"effective_coordination_number": 4.7, "oxygen_bond_angstrom": 1.894, "share_of_its_oxygens_on_Si": 0.65, "share_of_its_oxygens_on_Hf": 0.5}}, "Si_O_Si_bridges": 38, "oxygens_on_one_Si": 20, "O_O_bonds": 0}, "structure_from_the_learned_potentials": {"cell_angstrom": [10.5, 10.5, 28.0], "elements": "O Si O O O O Si O O O Si O O O Si O O Si O Si O Si O O O Si O Si Si O Si Si O O O O Si O O O O O Si O O O O O Si Si Si Si O O O O O O O O Si O O Si Si Si O O Si O Si O O Hf O Hf Hf Hf Hf O Hf O Hf Hf O O Hf O Hf O Hf O Hf O O Hf O O O Hf O Hf O O O O O O O O O O Hf O O O O O O O O O O O Hf Hf Hf O Hf O O Hf O O O O Hf O Hf O Hf O O O O O O O Ti O Ti Ti O O O Ti", "tags": "010100001001101001000101011101000010001111011110110101011011111010010011112211221221121212112222111112212221122121222111122212211112121112222121111111111111", "positions_angstrom": [[2.121, 7.28, 5.327], [6.424, 8.659, 10.084], [10.264, 1.556, 8.062], [10.062, 1.932, 16.664], [2.691, 8.242, 7.816], [8.355, 8.876, 6.882], [4.831, 10.38, 6.211], [0.05, 10.174, 6.101], [6.522, 1.624, 12.251], [6.27, 8.581, 8.449], [0.687, 0.964, 6.838], [9.257, 2.79, 14.223], [1.459, 2.478, 10.081], [10.127, 7.461, 5.698], [9.826, 3.207, 15.614], [0.096, 8.623, 8.114], [5.405, 4.219, 6.477], [5.629, 5.64, 10.242], [1.073, 3.748, 7.667], [0.381, 2.865, 8.821], [3.674, 9.359, 5.632], [8.651, 7.395, 11.465], [3.021, 3.514, 5.804], [4.497, 6.907, 15.257], [0.8, 4.905, 5.343], [9.817, 9.148, 15.139], [5.722, 9.395, 16.855], [5.613, 3.039, 15.642], [0.868, 6.426, 5.911], [9.656, 5.698, 13.696], [1.425, 3.586, 6.092], [3.498, 0.993, 8.433], [4.831, 1.484, 5.737], [4.603, 10.494, 7.803], [6.928, 4.652, 10.379], [6.742, 6.724, 6.72], [9.913, 8.779, 6.652], [4.023, 2.496, 8.035], [2.959, 0.385, 9.829], [0.217, 7.834, 14.724], [5.719, 9.91, 10.863], [7.541, 6.262, 15.254], [6.857, 8.356, 6.964], [4.163, 5.397, 11.004], [10.414, 10.388, 14.256], [9.032, 5.979, 10.742], [5.917, 7.198, 10.614], [1.055, 6.288, 7.529], [1.36, 0.367, 13.633], [8.011, 5.841, 13.747], [1.317, 7.613, 8.419], [5.446, 1.081, 11.13], [0.813, 2.128, 5.688], [5.328, 9.048, 14.008], [2.126, 0.716, 7.581], [1.39, 0.71, 12.058], [4.147, 3.29, 14.951], [6.137, 9.443, 5.968], [8.028, 8.552, 10.531], [1.661, 7.128, 9.946], [2.415, 1.384, 10.966], [10.07, 7.849, 12.165], [1.704, 6.438, 12.978], [5.452, 5.758, 7.09], [8.57, 4.409, 10.484], [3.242, 7.932, 6.299], [4.287, 6.706, 6.483], [3.882, 1.574, 11.736], [4.372, 2.923, 6.492], [5.309, 5.519, 8.697], [0.188, 6.921, 13.355], [7.671, 7.125, 12.785], [4.34, 4.498, 18.97], [3.619, 8.201, 13.861], [2.562, 3.374, 20.652], [4.313, 4.788, 21.138], [4.301, 5.922, 17.088], [9.39, 2.978, 18.543], [4.312, 10.035, 21.151], [6.067, 5.9, 20.857], [6.189, 8.376, 18.621], [9.561, 3.37, 20.656], [0.812, 4.785, 21.138], [2.519, 8.284, 18.566], [1.713, 1.781, 14.4], [2.562, 0.648, 20.855], [9.528, 8.35, 18.55], [4.311, 8.661, 22.623], [0.902, 0.515, 17.421], [7.808, 3.413, 22.61], [4.325, 0.364, 17.434], [7.744, 4.545, 18.863], [9.563, 2.119, 22.24], [2.562, 8.622, 20.668], [4.309, 3.416, 22.609], [0.813, 10.034, 21.151], [6.784, 2.603, 14.74], [8.228, 8.963, 15.098], [0.823, 1.952, 18.836], [0.851, 5.733, 17.25], [7.906, 7.103, 18.795], [7.814, 4.786, 21.141], [0.812, 6.22, 22.669], [7.734, 2.0, 18.642], [4.313, 0.977, 22.668], [6.059, 3.376, 20.654], [6.06, 8.623, 20.668], [0.787, 4.501, 18.83], [9.538, 6.678, 17.068], [0.813, 0.976, 22.67], [0.815, 3.414, 22.608], [6.246, 6.86, 17.157], [2.563, 7.367, 22.247], [4.406, 9.726, 19.059], [7.818, 6.22, 22.671], [9.562, 0.643, 20.86], [6.064, 0.648, 20.857], [0.792, 7.215, 18.782], [9.603, 3.8, 9.348], [2.589, 9.79, 17.149], [0.752, 9.764, 19.018], [9.564, 5.898, 20.853], [9.56, 8.619, 20.666], [4.312, 6.221, 22.667], [6.027, 3.066, 18.563], [7.811, 10.033, 21.153], [6.063, 2.124, 22.238], [5.536, 1.85, 16.782], [2.635, 3.142, 18.624], [7.156, 4.603, 13.245], [5.84, 4.29, 16.755], [2.563, 2.124, 22.237], [4.266, 1.888, 18.881], [2.561, 5.9, 20.853], [2.433, 6.909, 16.939], [2.592, 1.801, 16.893], [6.422, 8.116, 15.32], [7.813, 0.974, 22.673], [9.564, 7.366, 22.247], [0.813, 8.661, 22.623], [6.064, 7.369, 22.249], [4.281, 7.243, 18.633], [7.808, 8.66, 22.624], [7.852, 9.587, 18.975], [2.765, 4.398, 16.973], [5.634, 1.719, 9.706], [9.026, 4.139, 16.764], [0.752, 4.09, 15.598], [2.731, 6.535, 11.298], [10.141, 9.46, 16.753], [2.427, 3.039, 15.454], [7.884, 5.819, 17.337], [2.424, 9.738, 14.088], [8.762, 3.339, 11.666], [3.592, 7.918, 11.93], [7.677, 2.82, 13.062]]}, "structure_after_r2SCAN": {"cell_angstrom": [10.5, 10.5, 28.0], "elements": "O Si O O O O Si O O O Si O O O Si O O Si O Si O Si O O O Si O Si Si O Si Si O O O O Si O O O O O Si O O O O O Si Si Si Si O O O O O O O O Si O O Si Si Si O O Si O Si O O Hf O Hf Hf Hf Hf O Hf O Hf Hf O O Hf O Hf O Hf O Hf O O Hf O O O Hf O Hf O O O O O O O O O O Hf O O O O O O O O O O O Hf Hf Hf O Hf O O Hf O O O O Hf O Hf O Hf O O O O O O O Ti O Ti Ti O O O Ti", "tags": "010100001001101001000101011101000010001111011110110101011011111010010011112211221221121212112222111112212221122121222111122212211112121112222121111111111111", "positions_angstrom": [[2.121, 7.28, 5.327], [6.431, 8.668, 10.079], [10.264, 1.556, 8.062], [10.057, 1.918, 16.638], [2.691, 8.242, 7.816], [8.355, 8.876, 6.882], [4.831, 10.38, 6.211], [0.05, 10.174, 6.101], [6.502, 1.61, 12.268], [6.27, 8.581, 8.449], [0.687, 0.964, 6.838], [9.325, 2.749, 14.158], [1.451, 2.483, 10.094], [10.127, 7.461, 5.698], [9.832, 3.176, 15.562], [0.096, 8.623, 8.114], [5.405, 4.219, 6.477], [5.646, 5.644, 10.231], [1.073, 3.748, 7.667], [0.381, 2.865, 8.821], [3.674, 9.359, 5.632], [8.671, 7.405, 11.452], [3.021, 3.514, 5.804], [4.502, 6.903, 15.182], [0.8, 4.905, 5.343], [9.834, 9.17, 15.125], [5.746, 9.423, 16.782], [5.664, 3.084, 15.586], [0.868, 6.426, 5.911], [9.727, 5.699, 13.675], [1.425, 3.586, 6.092], [3.498, 0.993, 8.433], [4.831, 1.484, 5.737], [4.603, 10.494, 7.803], [6.941, 4.658, 10.378], [6.742, 6.724, 6.72], [9.913, 8.779, 6.652], [4.023, 2.496, 8.035], [2.936, 0.368, 9.824], [0.222, 7.854, 14.716], [5.728, 9.881, 10.903], [7.607, 6.268, 15.231], [6.857, 8.356, 6.964], [4.181, 5.406, 11.014], [10.473, 10.427, 14.307], [9.044, 5.972, 10.77], [5.954, 7.189, 10.621], [1.055, 6.288, 7.529], [1.393, 0.377, 13.603], [8.076, 5.821, 13.718], [1.317, 7.613, 8.419], [5.412, 1.059, 11.122], [0.813, 2.128, 5.688], [5.333, 9.034, 13.932], [2.126, 0.716, 7.581], [1.352, 0.688, 12.035], [4.199, 3.37, 14.911], [6.137, 9.443, 5.968], [8.043, 8.558, 10.53], [1.645, 7.123, 9.953], [2.402, 1.371, 10.952], [10.1, 7.858, 12.15], [1.783, 6.529, 13.022], [5.452, 5.758, 7.09], [8.574, 4.41, 10.464], [3.242, 7.932, 6.299], [4.287, 6.706, 6.483], [3.838, 1.523, 11.787], [4.372, 2.923, 6.492], [5.309, 5.519, 8.697], [0.231, 6.95, 13.34], [7.72, 7.135, 12.806], [4.375, 4.482, 18.928], [3.611, 8.193, 13.772], [2.589, 3.343, 20.594], [4.339, 4.757, 21.08], [4.337, 5.952, 16.995], [9.391, 2.965, 18.477], [4.339, 10.004, 21.093], [6.093, 5.869, 20.799], [6.216, 8.385, 18.543], [9.588, 3.339, 20.598], [0.839, 4.754, 21.08], [2.544, 8.288, 18.497], [1.785, 1.795, 14.356], [2.588, 0.617, 20.797], [9.553, 8.311, 18.495], [4.338, 8.63, 22.565], [0.924, 0.517, 17.366], [7.835, 3.382, 22.552], [4.359, 0.37, 17.372], [7.78, 4.535, 18.826], [9.59, 2.088, 22.181], [2.588, 8.591, 20.61], [4.335, 3.385, 22.55], [0.84, 10.003, 21.093], [6.868, 2.588, 14.762], [8.245, 9.006, 15.063], [0.857, 1.933, 18.793], [0.894, 5.726, 17.21], [7.914, 7.104, 18.72], [7.841, 4.755, 21.083], [0.838, 6.189, 22.61], [7.742, 1.991, 18.607], [4.339, 0.946, 22.61], [6.086, 3.345, 20.596], [6.086, 8.592, 20.61], [0.82, 4.488, 18.788], [9.586, 6.646, 17.041], [0.84, 0.945, 22.611], [0.842, 3.383, 22.55], [6.259, 6.898, 17.074], [2.589, 7.336, 22.189], [4.439, 9.729, 19.001], [7.844, 6.189, 22.613], [9.589, 0.612, 20.802], [6.091, 0.617, 20.799], [0.83, 7.201, 18.746], [9.613, 3.811, 9.348], [2.622, 9.81, 17.1], [0.793, 9.752, 18.966], [9.59, 5.867, 20.795], [9.587, 8.588, 20.608], [4.339, 6.19, 22.609], [6.046, 3.075, 18.506], [7.838, 10.002, 21.095], [6.089, 2.093, 22.18], [5.511, 1.911, 16.741], [2.665, 3.131, 18.558], [7.202, 4.592, 13.249], [5.906, 4.332, 16.708], [2.59, 2.093, 22.179], [4.29, 1.873, 18.852], [2.588, 5.869, 20.794], [2.45, 6.932, 16.883], [2.611, 1.824, 16.839], [6.452, 8.137, 15.219], [7.839, 0.944, 22.615], [9.59, 7.335, 22.189], [0.839, 8.63, 22.565], [6.091, 7.338, 22.19], [4.308, 7.246, 18.565], [7.834, 8.629, 22.566], [7.882, 9.578, 18.934], [2.8, 4.427, 16.933], [5.532, 1.72, 9.731], [9.001, 4.106, 16.692], [0.767, 4.059, 15.607], [2.759, 6.545, 11.26], [10.151, 9.446, 16.742], [2.468, 3.072, 15.388], [7.897, 5.81, 17.239], [2.454, 9.743, 14.061], [8.754, 3.321, 11.64], [3.615, 7.954, 11.848], [7.692, 2.774, 13.017]]}, "run_times": ["melt and quench of 2 cells with the learned potential PET-MAD, 64 runs (156 atoms): 2,020 to 5,730 s each on 4 vCPUs (AMD EPYC, Intel Xeon).", "r²SCAN relaxation, 128 runs (156 atoms): 102 to 724 s each on 16 vCPUs (AMD EPYC, Intel Xeon).", "HSE06 single point, 4 runs (156 atoms): 364 to 575 s each on 16 vCPUs (AMD EPYC)."]}